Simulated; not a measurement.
{"fragment": "Al(acac)(CH3)", "formula": "AlC6H10O2", "abbreviations": {"acac": "acetylacetonate, C5H7O2"}, "face": "RuAl(100)", "about": "Part of a network of reactions for the thermal atomic layer deposition of RuAl on itself. The slab was cut from the crystal at rev-vdW-DF2's lattice (a = 2.993 Å), and is 8.8 Å thick, with its lowest 57% of atoms held and Al outermost. In rev-vdW-DF2 it had the lowest surface energy of 8 endings of 5 low-index faces that aren't polar, each in its smallest cell, at chemical potentials midway between those of the film's equilibria with its two neighbouring solids. In rev-vdW-DF2's tests of this slab with Cl, CO and an adatom, a finer k-mesh than the energies' moved an energy of adsorption by up to 0.02 eV (0.9%), a wider cell (where the site was the same) by 0.02 eV (0.9%), and more held layers by 0.02 eV (1.2%), where the percentages are of those energies' mean size.", "method": "Plane-wave PAW DFT. rev-vdW-DF2 made the structures and vibrations, from starts that learned potentials proposed, and r²SCAN+rVV10, optB88-vdW and RPBE are single points on those structures. optB88-vdW is close kin to rev-vdW-DF2, so their agreement shows little, and RPBE has no dispersion, so it binds large fragments too weakly. A star marks what is adsorbed. Each fragment is alone in its cell on a clean face, where a film that grows is crowded and rough. Energies are electronic, with no zero-point energy unless they say so. The slab is Al48Ru36, with its lowest 48 atoms held, in a cell of 1.07 nm² by 27.5 Å, with a dipole correction. Its k-mesh is 2×2 shifted for structures and 3×3 for energies, which are extrapolated from a Gaussian smearing of 0.2 eV. Each energy had a search for lower electronic states. rev-vdW-DF2's also tested for a magnet, and the other methods have spin only where it found one. Free molecules and solids were relaxed in rev-vdW-DF2 too, in cells and meshes of their own, and each method has one cutoff for them and the slab. Atoms count as bonded within 1.22 times the sum of their covalent radii plus 0.1 Å, and hollows of different stacking aren't told apart. Wavenumbers are with the slab held still, so by the reduced mass the stretch of a bond to one of its atoms is too low, by up to about half where that atom is much the lighter.", "search": "The learned potential PET-MAD relaxed 64 starts, which were made by docking it at random sites. It then tried 32 changes to the lowest. Another learned potential relaxed 96 more starts. DFT relaxed 4 of the proposed structures.", "known_errors": ["Against 9 binding energies of H, O and small molecules on Ru, Rh and Ir, derived from measurements, the mean absolute error was 0.33 eV (29% of the mean size) in rev-vdW-DF2, 0.49 (43%) in r²SCAN+rVV10, 0.33 (29%) in optB88-vdW and 0.29 (25%) in RPBE. In rev-vdW-DF2, all of them were too strong. RPBE's error is mostly that of NH₃ and two alkanes, which it binds too weakly or not at all. In rev-vdW-DF2, 7 differences between them of over 0.2 eV (0.61 on average) were 25% off, and 100% had the right sign. So rev-vdW-DF2 missed our pass mark (0.2 eV and 25%, with differences under 50% off and 85% right in sign). Trends between faces are barely tested. No measured case had a halogen, a precursor or a large ligand, or was on Mo or a compound.", "In all 26 whole reactions that were checked against tabulated enthalpies (of metal halides, carbonyls and RuO₄), all four methods put the way from the gaseous precursor to the film too far uphill, by a mean 1.6 to 1.9 eV a molecule (47% to 57% of the mean size). Their spread doesn't show this error, and how it's shared among the steps is unknown.", "A random 75 early fragments were searched again, about three times as hard and from another seed. In rev-vdW-DF2 that found a state over 0.1 eV lower (3% of a mean formation energy) in 6 of them, by at most 0.8 eV. The larger ones among them had had about 50 to 65 starts on PET-MAD, where later ones have 112."], "first_starts_that_became_something_else_on_PET-MAD": {"Al(cyclo[C(CH3)(O)C(CH3)(O)CH])(CH3)*": 2}, "formation_energy_eV": {"reaction": "Al(solid) + 6 CH4(g) + 2 H2O(g) → Al(acac)(CH3)* + 9 H2(g)", "rev-vdW-DF2": 1.93, "r²SCAN+rVV10": 2.57, "optB88-vdW": 1.47, "RPBE": 4.46, "range": "2.99 eV, 115% of their mean size (1.10 eV without RPBE)", "signs": "agree"}, "in_rev-vdW-DF2": {"bonded": "Al to 3 Al and 1 Ru; O to 1 Al (×2); C to 1 Al", "bonds_to_the_slab_Å": {"Al1–Al(s)": [2.63, 2.69, 3.12], "Al1–Ru(s)": [2.73], "O11–Al(s)": [1.91], "C14–Al(s)": [2.2], "O19–Al(s)": [1.86]}, "own_bonds_Å": {"Al1–C2": 1.97, "C6–C10": 1.5, "Al1–O11": 1.88, "C10–O11": 1.4, "C10–C12": 1.36, "C12–C14": 1.47, "C14–C15": 1.52, "Al1–O19": 1.87, "C14–O19": 1.49}, "bader_charge_e": -1.16, "bader_charges_e": {"Al1": 2.17, "C2": -0.71, "C6": 0.04, "C10": 0.37, "O11": -1.46, "C12": -0.07, "C14": -0.08, "C15": 0.04, "O19": -1.43}, "work_function_eV": {"clean": 3.36, "with_it": 3.46}, "d_band_centre_of_the_bonded_atoms_when_clean_eV": -1.24, "largest_move_of_a_slab_atom_Å": 0.42, "poses_and_their_eV_above_it_on_the_structures_mesh": [["Al to 3 Al and 1 Ru; O to 1 Al (×2); C to 1 Al", 0.0], ["Al to 3 Al and 1 Ru; C to 1 Al; O to 1 Al (×2)", 0.03], ["C to 1 Al (×2); O to 1 Al (×2)", 0.34]], "structure_Å": "Al1 0.00 0.00 1.84; C2 -1.05 0.57 3.40; H3 -2.07 0.13 3.41; H4 -0.55 0.25 4.33; H5 -1.18 1.66 3.44; C6 3.82 0.66 3.26; H7 4.24 1.41 2.57; H8 3.36 1.22 4.09; H9 4.65 0.05 3.66; C10 2.80 -0.19 2.58; O11 1.78 0.57 1.99; C12 2.75 -1.55 2.64; H13 3.60 -2.02 3.16; C14 1.75 -2.50 2.13; C15 1.45 -3.62 3.12; H16 1.00 -3.24 4.05; H17 2.38 -4.16 3.37; H18 0.75 -4.34 2.67; O19 0.45 -1.82 1.86; Ru(s) -0.35 0.35 -0.84; Al(s) 1.88 0.81 0.10; Al(s) -2.55 -0.08 0.05; Al(s) 0.08 -1.91 0.04; Al(s) 2.47 -3.27 0.20"}, "run_times": ["a search for a fragment's poses with the learned potential PET-MAD (103 atoms): 334 s on 16 vCPUs (AMD EPYC).", "relaxations with a learned potential, and not DFT (103 atoms): 26 s on one shared H100.", "rev-vdW-DF2 relaxation of a slab, 5 runs (84 to 103 atoms): 28 to 245 s each on 16 vCPUs (AMD EPYC).", "rev-vdW-DF2 single point on a slab, with a search for lower electronic states, 3 runs (84 to 103 atoms): 16 to 394 s each on 16 vCPUs (AMD EPYC).", "r²SCAN+rVV10 single point on a slab, with a search for lower electronic states, 2 runs (84 to 103 atoms): 105 to 217 s each on 16 vCPUs (AMD EPYC).", "optB88-vdW single point on a slab, with a search for lower electronic states, 2 runs (84 to 103 atoms): 30 to 80 s each on 16 vCPUs (AMD EPYC).", "RPBE single point on a slab, with a search for lower electronic states, 2 runs (84 to 103 atoms): 25 to 46 s each on 16 vCPUs (AMD EPYC).", "rev-vdW-DF2 force constants of an adsorbate by finite differences in the DFT code, 4 runs (103 atoms): 473 to 633 s each on 16 vCPUs (AMD EPYC, Intel Xeon)."]}